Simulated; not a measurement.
{"material": "amorphous SiO₂/largely crystalline HfO₂ with an oxide layer of W, at 10.9×10¹⁴ cations/cm²", "family": "thinner and thicker dipole layers between amorphous silica and largely crystalline hafnia", "design": {"dopant": "W", "codopant": null, "share": 50, "cations": 12}, "added_cations_1e14_per_cm2": {"W": 10.88}, "method": "Learned potentials made this structure. NEP89 quenched the two films, and PET-MAD relaxed them, and then, with every mass set to 25 u, melted the middle of the stack at 5000 K, held it at 3200 K for 4.5 ps, cooled it to 1400 K in 9 ps and then to 100 K, and relaxed it. r²SCAN at 500 eV (PAW, Γ point, dipole correction) then relaxed it for up to 12 steps, towards 0.12 eV/Å. Atoms tagged 0 stayed where the potentials put them, and those tagged 2 moved as one body. The undoped stacks' and crystalline oxides' values were calculated beforehand in the DFT code, with the same PAW files. A threshold shift is the vacuum step of a blank, which is the same stack with a layer of HfO₂, less this stack's. Each film's order is measured by the strongest Bragg peak of its outermost 12 cations, which is 1 in a perfect crystal. With only that many atoms, even a glass has a sizeable peak by chance. They are mostly atoms that are held during the melt, so either film can be less ordered nearer the layer. A cell counts only if a chain of bonds to oxygen joins the silica to the hafnia. By our own rule, a bond is within 1.25 times the sum of two covalent radii, or 3.1 Å for Ag, Cd, Hg, Tl, Pb, Bi and Po. This test wasn't applied to the blank's cells, or to those of the check against measurements. The blank's layer has as many cations as this one. What HSE06 adds to the blank is taken from a blank with eight.", "check_against_measurements": "At this dose the method failed its check. With La, Al and Y, mean shifts from the blank were 0.37 V off, where predicting no shift gives 0.29, though the three came out in the measured order. From the stack with no layer, which wasn't the check's zero, they were 0.20 V off. The measured values were interpolated or scaled from other doses, and the other elements and quantities are unchecked at this one. No measured shift was compared for W.", "limits": "There is no silicon channel, gate metal or fixed charge, and the layer was put at the interface by hand. The potentials have no explicit long-range electrostatics. PET-MAD's energies favour large dipoles more than r²SCAN's do, so it probably exaggerates differences between layers. The slab's free faces can set its gap. The melt's height is fixed by an assumed volume for each oxide, which the added thickness mostly repeats.", "zero_of_the_shifts": "The blank only adds HfO₂ to HfO₂, which should shift nothing, yet its vacuum step lies 0.41 ± 0.05 V from that of the stack with no layer, for an unknown cause. So the zero of these shifts is unsure by about that much, and those from the blank were mostly more negative than the measured ones. This layer's mean shift is negative from the blank and positive from the stack with no layer, so the calculation doesn't show which way it moves a threshold.", "threshold_shift_of_all_cells_V": {"mean": -0.392, "standard_error": 0.086, "cells": 108, "mean_from_the_stack_with_no_layer": 0.01}, "r2SCAN": {"vacuum_step_hafnia_less_silica_eV": -1.468, "slab_gap_eV": 2.864, "highest_filled_state_shares": {"O": 0.95, "Si": 0.05, "Hf": 0.0, "W": 0.0}, "lowest_empty_state_shares": {"O": 0.38, "Si": 0.0, "Hf": 0.04, "W": 0.57}, "threshold_shift_V": -0.188, "largest_force_left_eV_per_angstrom": 0.107, "dopants": {"W": {"effective_coordination_number": 4.69, "oxygen_bond_angstrom": 1.84, "share_of_its_oxygens_on_Si": 0.2, "share_of_its_oxygens_on_Hf": 0.46}}, "strongest_Bragg_peak_of_the_outermost": {"Hf": 1.0, "Si": 0.65}, "fewest_bonds_to_cut_to_part_the_films": 4, "Si_O_Si_bridges": 42, "oxygens_on_one_Si": 12, "O_O_bonds": 0}, "structure_from_the_learned_potentials": {"cell_angstrom": [10.5, 10.5, 33.0], "elements": "O O O O O O O O Si O Si O O O Si O Si O O Si O Si O O Si Si Si O O O Si O O O Si O Si O O O Si O O O O O O O O Si Si Si Si O Si O O O O Si O O Si O Si O Si O O O Si Si Hf O O Hf Hf O O O O Hf O O O O O Hf O Hf O O O O Hf O O Hf O Hf O Hf O O O O O O Hf O O O O Hf Hf Hf O Hf O O Hf O O O Hf O Hf O O O Hf Hf O O Hf O Hf O O O Hf O Hf O O W W W O O O O W O O O O O O O O O O W O W O O O O W O O O W W O O O O O O O O O O O W W O W O", "tags": "001010101101101100101000000111100101010101101000101000101111001110101011212122221212212111121121211212122211222212112122112122122122112111121211111111111111111111111111111111111111111111111111", "positions_angstrom": [[5.346, 7.885, 5.605], [6.791, 5.822, 6.006], [9.071, 1.356, 12.246], [0.037, 2.566, 6.821], [4.568, 6.982, 12.658], [3.437, 4.273, 8.24], [8.363, 3.931, 12.198], [1.665, 0.792, 5.853], [5.35, 8.088, 11.821], [5.933, 0.246, 10.103], [1.586, 2.216, 6.615], [7.289, 4.95, 10.046], [0.3, 9.934, 11.614], [2.336, 8.826, 7.352], [7.231, 10.102, 9.344], [1.828, 3.198, 10.218], [7.77, 0.373, 6.454], [4.191, 5.452, 5.982], [6.633, 2.591, 10.796], [1.474, 7.513, 7.828], [4.826, 1.384, 12.202], [8.383, 5.905, 6.275], [7.542, 0.557, 8.049], [5.347, 9.317, 7.802], [9.937, 8.491, 6.065], [5.214, 8.133, 8.916], [2.143, 9.734, 5.99], [0.892, 6.142, 11.82], [5.428, 9.433, 12.707], [4.523, 8.205, 10.366], [9.405, 2.837, 12.76], [5.153, 6.782, 8.001], [8.458, 3.424, 8.141], [3.284, 10.417, 13.826], [2.932, 2.97, 9.055], [1.841, 8.282, 13.039], [5.375, 6.476, 6.404], [8.487, 9.278, 12.592], [8.534, 5.994, 7.9], [3.545, 5.501, 10.699], [9.028, 3.075, 6.643], [6.818, 7.5, 11.609], [9.935, 5.11, 9.807], [8.937, 9.77, 6.155], [9.365, 7.403, 10.942], [9.098, 7.178, 5.528], [3.725, 9.862, 5.549], [1.899, 6.135, 7.048], [8.595, 10.308, 10.186], [8.52, 4.809, 9.011], [8.318, 7.706, 12.164], [2.922, 4.879, 6.809], [5.168, 9.394, 6.173], [10.449, 7.977, 7.52], [9.23, 10.359, 11.651], [0.84, 8.941, 5.286], [6.86, 8.514, 9.275], [1.983, 1.231, 12.064], [0.884, 2.36, 15.795], [1.827, 2.811, 11.798], [6.382, 10.398, 5.74], [2.355, 1.893, 8.002], [1.426, 6.695, 13.253], [4.221, 2.283, 9.774], [4.779, 0.258, 13.345], [8.192, 1.866, 5.946], [5.361, 1.62, 10.691], [2.261, 3.598, 6.017], [1.25, 7.13, 9.421], [8.988, 4.465, 5.791], [0.112, 6.469, 10.439], [6.995, 4.046, 11.354], [3.923, 2.412, 27.289], [7.448, 6.504, 21.806], [2.634, 4.165, 27.659], [5.573, 7.69, 22.39], [1.257, 4.164, 26.189], [0.135, 9.414, 25.892], [7.915, 5.907, 25.698], [7.91, 9.409, 25.698], [2.838, 5.207, 19.24], [3.92, 9.412, 27.289], [6.662, 4.492, 20.514], [5.388, 5.913, 25.891], [5.074, 7.662, 27.71], [6.837, 4.281, 23.79], [2.661, 9.412, 25.706], [5.368, 3.823, 22.074], [6.356, 0.291, 17.27], [0.272, 0.826, 22.462], [6.756, 2.255, 22.067], [7.879, 7.661, 27.65], [9.385, 7.84, 23.685], [0.246, 4.466, 20.485], [1.257, 7.665, 26.19], [6.851, 7.609, 24.068], [2.629, 0.662, 27.66], [2.957, 9.28, 23.582], [1.515, 7.571, 23.825], [3.925, 5.912, 27.287], [10.209, 5.978, 22.488], [6.508, 4.164, 26.184], [6.75, 0.674, 24.051], [10.32, 7.665, 27.714], [5.076, 4.163, 27.711], [2.631, 7.665, 27.662], [1.449, 9.503, 22.174], [1.424, 4.249, 24.088], [9.168, 9.412, 27.281], [2.665, 5.916, 25.705], [0.138, 2.415, 25.893], [5.384, 9.415, 25.894], [4.074, 0.507, 23.878], [9.17, 2.414, 27.282], [5.495, 0.513, 22.28], [9.149, 6.318, 15.248], [5.071, 0.664, 27.713], [3.012, 2.247, 23.65], [7.878, 0.665, 27.646], [10.318, 0.663, 27.71], [9.449, 7.892, 18.506], [4.696, 5.804, 22.192], [7.881, 4.166, 27.659], [4.079, 7.582, 23.882], [6.501, 0.664, 26.181], [7.912, 2.421, 25.698], [8.144, 9.556, 23.616], [0.14, 5.915, 25.898], [10.322, 4.162, 27.712], [1.529, 0.669, 24.068], [1.255, 0.664, 26.189], [9.17, 5.911, 27.284], [9.268, 0.837, 23.841], [9.376, 4.198, 23.812], [6.504, 7.664, 26.18], [4.059, 3.994, 23.802], [3.089, 5.791, 23.558], [9.597, 9.643, 22.137], [9.137, 7.663, 16.604], [2.663, 2.41, 25.707], [8.308, 6.01, 23.578], [5.385, 2.415, 25.893], [8.072, 2.505, 23.541], [4.232, 2.139, 22.043], [0.415, 3.282, 12.429], [3.699, 3.489, 18.49], [3.983, 5.216, 12.3], [9.848, 0.889, 19.069], [7.77, 2.232, 16.321], [7.566, 8.684, 18.833], [4.303, 9.285, 22.056], [2.7, 5.755, 13.585], [5.693, 5.382, 16.424], [6.043, 5.873, 18.178], [9.63, 2.644, 22.06], [8.307, 0.762, 19.793], [9.747, 2.328, 17.924], [2.035, 5.046, 21.934], [5.101, 6.694, 15.534], [0.445, 6.573, 14.484], [8.488, 6.181, 19.162], [8.436, 6.819, 13.488], [3.112, 3.532, 12.476], [0.195, 8.033, 22.23], [3.999, 4.634, 17.041], [0.34, 4.116, 22.489], [6.839, 9.401, 22.156], [7.429, 5.309, 15.882], [1.513, 2.536, 22.296], [0.623, 6.647, 18.661], [6.048, 1.877, 16.161], [1.786, 7.299, 21.094], [5.701, 7.478, 20.293], [0.537, 0.977, 20.37], [6.048, 9.712, 18.731], [1.565, 10.131, 13.021], [4.879, 2.259, 17.576], [9.174, 2.905, 14.364], [5.761, 4.573, 12.278], [10.022, 4.678, 16.328], [10.165, 9.829, 18.251], [9.912, 7.788, 20.644], [5.596, 0.869, 14.667], [4.704, 8.822, 18.19], [4.497, 3.516, 20.061], [5.552, 0.217, 20.122], [2.225, 2.62, 18.495], [1.422, 5.836, 20.064], [6.88, 6.136, 19.923], [5.622, 3.536, 15.513], [9.827, 2.947, 16.112], [0.512, 0.003, 14.286]]}, "structure_after_r2SCAN": {"cell_angstrom": [10.5, 10.5, 33.0], "elements": "O O O O O O O O Si O Si O O O Si O Si O O Si O Si O O Si Si Si O O O Si O O O Si O Si O O O Si O O O O O O O O Si Si Si Si O Si O O O O Si O O Si O Si O Si O O O Si Si Hf O O Hf Hf O O O O Hf O O O O O Hf O Hf O O O O Hf O O Hf O Hf O Hf O O O O O O Hf O O O O Hf Hf Hf O Hf O O Hf O O O Hf O Hf O O O Hf Hf O O Hf O Hf O O O Hf O Hf O O W W W O O O O W O O O O O O O O O O W O W O O O O W O O O W W O O O O O O O O O O O W W O W O", "tags": "001010101101101100101000000111100101010101101000101000101111001110101011212122221212212111121121211212122211222212112122112122122122112111121211111111111111111111111111111111111111111111111111", "positions_angstrom": [[5.346, 7.885, 5.605], [6.791, 5.822, 6.006], [9.116, 1.229, 12.224], [0.037, 2.566, 6.821], [4.6, 6.911, 12.652], [3.437, 4.273, 8.24], [8.425, 3.813, 12.156], [1.665, 0.792, 5.853], [5.38, 8.003, 11.794], [5.933, 0.219, 10.082], [1.586, 2.216, 6.615], [7.319, 4.94, 10.078], [0.342, 9.833, 11.533], [2.336, 8.826, 7.352], [7.233, 10.079, 9.33], [1.838, 3.184, 10.23], [7.77, 0.373, 6.454], [4.191, 5.452, 5.982], [6.643, 2.563, 10.748], [1.474, 7.513, 7.828], [4.886, 1.329, 12.206], [8.383, 5.905, 6.275], [7.542, 0.557, 8.049], [5.347, 9.317, 7.802], [9.937, 8.491, 6.065], [5.214, 8.133, 8.916], [2.143, 9.734, 5.99], [0.963, 6.014, 11.767], [5.496, 9.357, 12.657], [4.522, 8.161, 10.364], [9.44, 2.707, 12.74], [5.153, 6.782, 8.001], [8.458, 3.424, 8.141], [3.323, 10.304, 13.746], [2.932, 2.97, 9.055], [1.853, 8.176, 12.976], [5.375, 6.476, 6.404], [8.545, 9.157, 12.575], [8.534, 5.994, 7.9], [3.653, 5.388, 10.714], [9.028, 3.075, 6.643], [6.842, 7.417, 11.551], [9.969, 5.056, 9.758], [8.937, 9.77, 6.155], [9.407, 7.3, 10.953], [9.098, 7.178, 5.528], [3.725, 9.862, 5.549], [1.899, 6.135, 7.048], [8.606, 10.228, 10.165], [8.52, 4.809, 9.011], [8.33, 7.592, 12.147], [2.922, 4.879, 6.809], [5.168, 9.394, 6.173], [10.449, 7.977, 7.52], [9.271, 10.238, 11.616], [0.84, 8.941, 5.286], [6.857, 8.492, 9.258], [2.028, 1.135, 11.975], [0.941, 2.224, 15.644], [1.869, 2.729, 11.794], [6.382, 10.398, 5.74], [2.355, 1.893, 8.002], [1.461, 6.586, 13.205], [4.214, 2.263, 9.782], [4.829, 0.162, 13.307], [8.192, 1.866, 5.946], [5.368, 1.593, 10.677], [2.261, 3.598, 6.017], [1.262, 7.111, 9.413], [8.988, 4.465, 5.791], [0.155, 6.392, 10.419], [7.038, 3.985, 11.356], [3.79, 2.175, 27.221], [7.34, 6.313, 21.748], [2.5, 3.928, 27.591], [5.448, 7.462, 22.316], [1.124, 3.927, 26.121], [0.002, 9.177, 25.825], [7.782, 5.67, 25.63], [7.776, 9.172, 25.63], [2.776, 4.937, 19.142], [3.786, 9.175, 27.222], [6.579, 4.306, 20.47], [5.255, 5.676, 25.823], [4.94, 7.425, 27.642], [6.72, 4.059, 23.706], [2.528, 9.175, 25.638], [5.243, 3.601, 22.012], [6.308, -0.031, 17.256], [0.131, 0.576, 22.412], [6.626, 2.02, 21.99], [7.746, 7.424, 27.583], [9.276, 7.6, 23.63], [0.142, 4.2, 20.423], [1.123, 7.428, 26.123], [6.731, 7.374, 24.0], [2.495, 0.425, 27.593], [2.829, 9.045, 23.519], [1.406, 7.301, 23.745], [3.792, 5.675, 27.219], [10.076, 5.737, 22.406], [6.375, 3.927, 26.116], [6.62, 0.446, 23.979], [10.187, 7.428, 27.646], [4.942, 3.926, 27.644], [2.498, 7.428, 27.594], [1.307, 9.246, 22.122], [1.299, 4.017, 24.013], [9.035, 9.175, 27.214], [2.532, 5.679, 25.638], [0.004, 2.177, 25.825], [5.251, 9.177, 25.826], [3.947, 0.272, 23.819], [9.036, 2.176, 27.215], [5.353, 0.281, 22.211], [9.16, 6.09, 15.164], [4.938, 0.426, 27.646], [2.88, 2.022, 23.585], [7.745, 0.428, 27.579], [10.185, 0.426, 27.643], [9.386, 7.608, 18.414], [4.563, 5.586, 22.111], [7.748, 3.928, 27.592], [3.965, 7.355, 23.83], [6.368, 0.427, 26.114], [7.778, 2.184, 25.631], [8.011, 9.315, 23.554], [0.007, 5.678, 25.83], [10.189, 3.925, 27.645], [1.407, 0.425, 23.999], [1.121, 0.427, 26.121], [9.036, 5.674, 27.217], [9.134, 0.606, 23.783], [9.259, 3.957, 23.75], [6.37, 7.427, 26.113], [3.934, 3.768, 23.735], [2.963, 5.571, 23.494], [9.457, 9.398, 22.084], [9.113, 7.431, 16.509], [2.53, 2.173, 25.639], [8.183, 5.775, 23.514], [5.252, 2.177, 25.825], [7.937, 2.263, 23.469], [4.1, 1.909, 21.99], [0.458, 3.156, 12.467], [3.718, 3.251, 18.428], [4.047, 5.13, 12.33], [9.787, 0.622, 18.961], [7.868, 1.906, 16.34], [7.5, 8.349, 18.77], [4.163, 9.05, 21.995], [2.742, 5.682, 13.59], [5.725, 5.071, 16.354], [5.982, 5.632, 18.112], [9.492, 2.404, 21.984], [8.191, 0.543, 19.571], [9.903, 2.085, 17.844], [1.929, 4.78, 21.862], [5.137, 6.328, 15.388], [0.433, 6.441, 14.398], [8.427, 5.89, 19.11], [8.392, 6.665, 13.449], [3.146, 3.454, 12.488], [0.062, 7.78, 22.154], [4.0, 4.337, 16.936], [0.203, 3.864, 22.41], [6.708, 9.175, 22.1], [7.483, 5.04, 15.883], [1.37, 2.291, 22.235], [0.532, 6.348, 18.626], [6.135, 1.59, 16.196], [1.668, 7.041, 21.018], [5.628, 7.311, 20.212], [0.398, 0.694, 20.328], [5.95, 9.363, 18.702], [1.608, 10.029, 12.938], [5.059, 2.089, 17.648], [9.147, 2.763, 14.338], [5.834, 4.499, 12.327], [10.098, 4.493, 16.278], [10.103, 9.541, 18.184], [9.797, 7.57, 20.567], [5.647, 0.661, 14.663], [4.614, 8.528, 18.068], [4.436, 3.302, 20.041], [5.424, -0.088, 20.049], [2.319, 2.272, 18.366], [1.365, 5.545, 20.011], [6.812, 5.932, 19.856], [5.717, 3.242, 15.497], [9.891, 2.764, 16.051], [0.565, -0.091, 14.205]]}, "notes_on_the_results": {"note": "This is one small cell. Its step scatters from cell to cell by 0.6 to 1.2 V, depending on the layer, so only the mean of many is a prediction. A state's shares are as the DFT code divides it among the atoms, and another division would give other shares. In 25 of the 108 cells in the mean, cutting 3 bonds or fewer would part the two films. The other 83 have a mean shift of −0.36 ± 0.10 V."}, "run_times": ["melt and quench of 2 cells with the learned potential PET-MAD, 64 runs (192 atoms): 2,823 to 6,207 s each on 4 vCPUs (AMD EPYC, Intel Xeon).", "r²SCAN relaxation, 128 runs (192 atoms): 179 to 1,510 s each on 16 vCPUs (AMD EPYC, Intel Xeon).", "HSE06 single point, 4 runs (192 atoms): 663 to 1,367 s each on 16 vCPUs (AMD EPYC, Intel Xeon)."]}